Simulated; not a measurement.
{"formula": "La3Ni4Ga2", "space_group": "C2/m", "property": "phonon spectrum", "method": {"name": "harmonic phonons by finite displacements in r²SCAN", "program": "The DFT code for the forces and phonopy 4.13 for the interpolation, with our own scripts for the force constants and sums", "known_error": "In our tests on crystals that r²SCAN makes metals without moments, the entropy at 298 K was typically 2% from the measured one and at worst 13% too low (13 crystals), the highest optical frequency at Γ, without any longitudinal shift, typically 4% and at worst 14% (14), and the zone's boundary wasn't tested."}, "notes": ["The force constants are from frozen waves at 14 distinct wavevectors, on a superlattice that is at least 16 Å across.", "The electrons are smeared by 0.15 eV, which weakens any anomaly that comes from the Fermi surface.", "The sums over the modes are given whether or not the crystal survives to each temperature, and leave out anharmonicity, thermal expansion and the electrons' part.", "The k-points can move a metal's low modes far: in our tests a denser mesh raised one by half in one metal, and made a large imaginary one real in another.", "An instability that the Fermi surface causes between the calculated wavevectors could be missed, as could a weak one to a uniform strain.", "The Debye temperature is that of a Debye spectrum with the same mean frequency, and can lie far from the usual one, which rests on the sound waves.", "The dispersion's lines are in the reciprocal axes of the conventional cell, and run from Γ up to the wave that doubles the primitive cell. A point with * is interpolated, which is least sure for the lowest branches, and can make a real mode imaginary.", "Wavevectors q are in the reciprocal axes of the conventional cell."], "values": {"has_imaginary_modes": false, "highest_frequency_cm-1": 252, "optical_frequencies_at_gamma_cm-1": [60, 66, 73, 80, 80, 86, 92, 101, 106, 108, 109, 118, 123, 127, 128, 132, 141, 144, 151, 165, 206, 223, 233, 252], "frequencies_at_zone_boundary_cm-1": {"q = (0, 0, 1/2)": [31, 38, 40, 49, 60, 74, 77, 78, 86, 90, 97, 105, 111, 113, 115, 118, 128, 130, 133, 138, 150, 151, 162, 208, 224, 233, 252], "q = (1, 0, 1/2)": [41, 43, 46, 58, 62, 63, 68, 75, 86, 98, 106, 108, 112, 115, 120, 122, 122, 126, 130, 144, 146, 149, 165, 209, 222, 233, 251], "q = (1, 0, 0)": [45, 46, 59, 61, 68, 68, 75, 77, 87, 95, 99, 103, 107, 112, 113, 120, 122, 127, 130, 143, 145, 148, 166, 210, 222, 233, 251], "q = (1/2, 1/2, 0)": [51, 58, 60, 74, 75, 81, 84, 92, 93, 98, 103, 104, 108, 110, 117, 121, 126, 130, 131, 144, 147, 159, 161, 210, 213, 238, 241], "q = (1/2, 1/2, 1/2)": [52, 58, 68, 69, 74, 80, 85, 86, 95, 97, 103, 109, 111, 115, 120, 121, 122, 127, 133, 147, 149, 157, 162, 210, 213, 239, 239]}, "dispersion_cm-1": {"(ζ, 0, 0)": {"ζ = 0": [0, 0, 0, 60, 66, 73, 80, 80, 86, 92, 101, 106, 108, 109, 117, 123, 127, 128, 131, 141, 144, 151, 165, 206, 223, 233, 252], "ζ = 1/2": [25, 32, 54, 58, 66, 71, 77, 78, 79, 91, 101, 101, 108, 112, 114, 122, 126, 129, 131, 142, 146, 150, 166, 208, 223, 233, 252], "ζ = 1": [45, 46, 59, 61, 68, 68, 75, 77, 87, 95, 99, 103, 107, 112, 113, 120, 122, 127, 130, 143, 145, 148, 166, 210, 222, 233, 251]}, "(0, ζ, 0)": {"ζ = 0": [0, 0, 0, 60, 66, 73, 80, 80, 86, 92, 101, 106, 108, 109, 117, 123, 127, 128, 131, 141, 144, 151, 165, 206, 223, 233, 252], "ζ = 1/2": [51, 56, 70, 71, 76, 82, 85, 85, 93, 98, 100, 102, 111, 113, 116, 122, 126, 131, 132, 142, 149, 159, 161, 210, 212, 239, 241], "ζ = 1": [45, 46, 59, 61, 68, 68, 75, 77, 87, 95, 99, 103, 107, 112, 113, 120, 122, 127, 130, 143, 145, 148, 166, 210, 222, 233, 251]}, "(0, 0, ζ)": {"ζ = 0": [0, 0, 0, 60, 66, 73, 80, 80, 86, 92, 101, 106, 108, 109, 117, 123, 127, 128, 131, 141, 144, 151, 165, 206, 223, 233, 252], "ζ = 1/4*": [18, 23, 39, 50, 63, 72, 74, 80, 88, 98, 101, 103, 105, 110, 118, 122, 127, 128, 135, 137, 149, 151, 164, 207, 224, 233, 252], "ζ = 1/2": [31, 38, 40, 49, 60, 74, 77, 78, 86, 90, 97, 105, 111, 113, 115, 118, 128, 130, 133, 138, 150, 151, 162, 208, 224, 233, 252]}}, "density_of_states": {"bin_width_cm-1": 20, "percent_of_modes": [0, 2, 8, 13, 16, 18, 14, 10, 4, 1, 3, 7, 3]}, "mean_frequency_cm-1": 121, "mean_frequency_by_element_cm-1": {"La": 84, "Ni": 134, "Ga": 150}, "debye_temperature_of_the_mean_frequency_K": 232, "widest_gap_cm-1": 26, "branch_groups": [{"branches": 23, "range_cm-1": [0, 169], "kinetic_energy_percent": {"Ni": 44, "La": 39, "Ga": 17}}, {"branches": 4, "range_cm-1": [195, 252], "kinetic_energy_percent": {"Ga": 52, "Ni": 47}}], "zero_point_energy_meV_per_atom": 22.5, "vibrational_free_energy_meV_per_atom": {"50 K": 22, "100 K": 15, "200 K": -11, "298 K": -48, "600 K": -207, "1000 K": -478}, "vibrational_entropy_J_per_K_mol_atoms": {"50 K": 6.2, "100 K": 17.0, "200 K": 31.9, "298 K": 41.3, "600 K": 58.5, "1000 K": 71.1}, "isochoric_heat_capacity_J_per_K_mol_atoms": {"50 K": 11.3, "100 K": 19.2, "200 K": 23.2, "298 K": 24.1, "600 K": 24.7, "1000 K": 24.9}, "isochoric_specific_heat_at_298_K_J_per_g_K": 0.274, "mean_on_site_force_constant_N_per_m": {"La": 66, "Ni": 71, "Ga": 108}, "rms_displacement_along_one_axis_at_298_K_Å": {"La": 0.111, "Ni": 0.112, "Ga": 0.102}, "rms_displacement_along_one_axis_at_0_K_Å": {"La": 0.041, "Ni": 0.05, "Ga": 0.045}, "rms_displacement_by_axis_at_298_K_Å": {"La": {"a": 0.111, "b": 0.111, "c": 0.11}, "Ni": {"a": 0.126, "b": 0.097, "c": 0.112}, "Ga": {"a": 0.118, "b": 0.087, "c": 0.102}}}, "structure": {"cell": {"a": 10.274, "b": 4.228, "c": 8.187, "beta": 98.42}, "sites": [["La", "2a", 0, 0, 0], ["La", "4i", 0.3766, 0, 0.6194], ["Ni", "4i", 0.085, 0, 0.6408], ["Ni", "4i", 0.2561, 0, 0.912], ["Ga", "4i", 0.3239, 0, 0.2103]], "relaxed_in": "r²SCAN", "starting_structure": "a calculated one from the Materials Project"}, "ground_state": {"method": "r²SCAN", "program": "dft", "energy_above_hull_meV_per_atom": 18, "magnetic_order": "none"}, "notes_on_the_results": {"notes": ["The zone's boundary is listed only where a wave doubles the cell. The softest mode there has 58% of its kinetic energy on La, 22% on Ni and 20% on Ga, and moves the atoms mostly along a. La moves furthest."]}, "run_times": {"this_property": ["r²SCAN single point, 169 runs: from 25 s (9 atoms, 576 k-points) to 10 min (36 atoms, 144 k-points) on 16 vCPUs, summing to 6.7 h.", "phonopy, phonon spectrum and thermal properties from given force constants (9 atoms): 2 s on 4 vCPUs (AMD EPYC).", "phonopy, phonon density of states from given force constants (9 atoms): 2 s on 4 vCPUs (AMD EPYC).", "phonopy, phonon dispersion from given force constants (9 atoms): 1 s on 4 vCPUs (AMD EPYC).", "Together these used 108 vCPU-hours."]}}